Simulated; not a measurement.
{"formula": "MgAgZn2", "space_group": "I-4m2", "property": "plasma frequency and Fermi velocity", "method": {"name": "r²SCAN", "program": "The DFT code and BoltzTraP2 26.3.1", "known_error": "In our tests on 28 metals, its plasma frequencies missed the measured ones by 13% in the median and were mostly too high, most of all in the magnets Fe and FeSn, at 1.7 and 2.6 times the measured."}, "notes": ["BoltzTraP2 interpolated the bands from 301 irreducible k-points. The sums over the Fermi surface are at 300 K, without spin–orbit coupling. The plasma frequency is Drude's, unscreened. All electrons are taken to have one mean free path λ, which isn't calculated. Correlations that make electrons heavier are left out."], "values": {"plasma_frequency_eV": 7.69, "rms_fermi_velocity_1e5_m_per_s": 12.8, "resistivity_times_mean_free_path_1e-16_ohm_m2": 11.0, "lowest_plasma_frequency_eV": 7.46, "highest_plasma_frequency_eV": 7.8, "resistivity_times_mean_free_path_along_best_axis_1e-16_ohm_m2": 10.8, "resistivity_times_mean_free_path_along_worst_axis_1e-16_ohm_m2": 11.3}, "structure": {"cell": {"a": 4.179, "c": 7.357}, "sites": [["Mg", "2a", 0, 0, 0], ["Ag", "2c", 0, 0.5, 0.25], ["Zn", "2b", 0, 0, 0.5], ["Zn", "2d", 0, 0.5, 0.75]], "relaxed_in": "r²SCAN", "starting_structure": "a calculated one from the Alexandria database"}, "ground_state": {"method": "r²SCAN", "program": "dft", "energy_above_hull_meV_per_atom": 78, "magnetic_order": "none"}, "notes_on_the_results": {"notes": ["The plasma frequency is 7.80 eV in the ab plane and 7.46 along c, with a root mean square of 7.69. On their own k-mesh, these sums have 0.22 states per eV and atom at the Fermi level.", "The resistivity times λ is 10.8 × 10⁻¹⁶ Ω m² in the ab plane and 11.3 along c, with a harmonic mean of 11.0.", "The remaining notes are on the crystal's structure and ground state.", "Another structure of this formula, one from OQMD in space group Pmmn, lies 36 meV per atom below the crystal."]}, "run_times": {"this_property": ["r²SCAN single point with band energies, 3 runs (4 atoms, 800 k-points): from 12 s (bands at 114 k-points) to 19 s (bands at 301 k-points) on 4 vCPUs (Intel Xeon), summing to 47 s.", "BoltzTraP2, band interpolation and Boltzmann transport, 2 runs (4 atoms, 4 bands): 9 s (114 irreducible k-points) and 9 s (301 irreducible k-points) on 4 vCPUs (AMD EPYC).", "Together these used 4.3 vCPU-minutes."]}}